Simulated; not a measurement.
{"step": "cyclo[CH2CH2CH2CH2CH2]* → cyclo[CH2CH2CH2CH2CH]* + H*", "face": "δ-Ni₂Si(100)", "about": "Part of a network of reactions for the thermal atomic layer deposition of Ni2Si on itself. The slab was cut from the crystal at rev-vdW-DF2's lattice (a = 5.016, b = 3.715, c = 7.040 Å), and is 6.9 Å thick, with its lowest 44% of atoms held and Ni outermost. In rev-vdW-DF2 it had the lowest surface energy, by only 1 to 3%, of 57 endings of 9 low-index faces that aren't polar, each in its smallest cell, at chemical potentials midway between those of the film's equilibria with its two neighbouring solids. In rev-vdW-DF2's tests of this slab with Cl, CO and an adatom, a finer k-mesh than the energies' moved an energy of adsorption by up to 0.007 eV (0.5%), a wider cell (where the site was the same) by 0.009 eV (0.7%), and more held layers by 0.07 eV (5.0%), where the percentages are of those energies' mean size. The film is taken to be this form of the crystal, though it may grow in another, or be amorphous.", "method": "Plane-wave PAW DFT in our DFT code. rev-vdW-DF2 made the structures and vibrations, from starts that learned potentials proposed, and r²SCAN+rVV10, optB88-vdW and RPBE are single points on those structures. optB88-vdW is close kin to rev-vdW-DF2, so their agreement shows little, and RPBE has no dispersion, so it binds large fragments too weakly. A star marks what is adsorbed. Each fragment is alone in its cell on a clean face, where a film that grows is crowded and rough. Energies are electronic, with no zero-point energy unless they say so. The slab is Ni48Si24, with its lowest 32 atoms held, in a cell of 1.05 nm² by 25 Å, with a dipole correction. Its k-mesh is 2×2 shifted for structures and 3×3 for energies, which are extrapolated from a Gaussian smearing of 0.2 eV. Each energy had a search for lower electronic states. rev-vdW-DF2's also tested for a magnet, and the other methods have spin only where it found one. Wavenumbers are with the slab held still, so by the reduced mass the stretch of a bond to one of its atoms is too low, by up to about half where that atom is much the lighter. Reactants and products are each at their lowest found, and apart, from runs that aren't among those timed here. Free molecules and solids were relaxed in rev-vdW-DF2 too, in cells and meshes of their own, and each method has one cutoff for them and the slab. Atoms count as bonded within 1.22 times the sum of their covalent radii plus 0.1 Å, and hollows of different stacking aren't told apart.", "search": "The learned potential PET-MAD began 18 scans and 40 guesses with the bonds half made, and refined the lowest, which it also tried at 24 other places. Another learned potential climbed from 32 copies of the lowest tops. DFT tried 4 of the lowest paths, and a lower one may exist. Moves between sites and conformers are taken to be faster than the step. One calculator jumped between all these structures, which is the likely cause of any warning on its trajectory's energy.", "known_errors": ["Against 15 barriers of small molecules on Ru, Rh, Ir and NiAl, derived from measurements (three are those of functionals that match molecular beams, one of them RPBE), the mean absolute error was 0.41 eV (46% of the mean size) in rev-vdW-DF2, 0.50 (55%) in r²SCAN+rVV10, 0.35 (39%) in optB88-vdW and 0.16 (18%) in RPBE. On average rev-vdW-DF2 put the 7 from the gas 0.56 eV (77%) too low, the 5 splittings on the surface 0.29 eV (31%) too low and the 3 recombinations 0.28 eV (22%) too high. In rev-vdW-DF2, 29 differences between them of over 0.2 eV (0.87 on average) were 58% off, and 86% had the right sign. So rev-vdW-DF2 missed our pass mark (0.2 eV and 25%, with differences under 50% off and 85% right in sign). RPBE met it. Trends between faces are barely tested. No measured case had a halogen, a precursor or a large ligand, or was on Mo or a silicide.", "A random 162 steps were searched again on PET-MAD alone, about three times as hard and from another seed. In rev-vdW-DF2 its top was over 0.1 eV lower (about 14% of a typical barrier) in 24, and that much higher in 11. Only 10 of the lower ones were converged saddles that lead to the products, and those were at most 0.5 eV lower.", "As a test of the program alone, VASP made r²SCAN+rVV10 single points on the same structures for 1099 steps of smaller fragments without spin. Its barriers differed from our DFT code's by a mean 0.004 eV (0.6% of their mean size), and by at most 0.03."], "outcome": "The top is a saddle that was converged on DFT's forces, with a negative curvature along its mode. DFT relaxations from its two sides gave the structures before and after it. Those could stop at 0.05 eV/Å, so either may be a shelf and no true minimum.", "top_above_the_reactants_eV": {"rev-vdW-DF2": 0.84, "r²SCAN+rVV10": 0.82, "optB88-vdW": 0.96, "RPBE": 1.07, "range": "0.25 eV, 27% of their mean size (0.14 eV without RPBE)"}, "top_above_the_free_molecule_eV": {"rev-vdW-DF2": 0.15, "r²SCAN+rVV10": 0.02, "optB88-vdW": 0.2, "RPBE": 1.17, "range": "1.15 eV, 299% of their mean size (0.18 eV without RPBE)", "signs": "too near zero to tell"}, "reaction_energy_eV": {"rev-vdW-DF2": 0.24, "r²SCAN+rVV10": 0.13, "optB88-vdW": 0.43, "RPBE": 0.59, "range": "0.46 eV, 132% of their mean size (0.30 eV without RPBE)", "signs": "agree"}, "rates": {"about": "By transition-state theory, at kT/h over the highest in free energy of the top and the two sides, with no tunnelling, diffusion or count of equivalent paths. Where two fragments meet, a constant is per site, and is to be multiplied by both coverages. The adsorbate's atoms vibrate harmonically on a rigid slab, with imaginary modes and those under 50 cm⁻¹ raised to that, which understates the entropy of what is loosely bound.", "°C": [200, 300, 400], "forward": {"rev-vdW-DF2_zero_point_change_to_the_top_eV": -0.14, "rev-vdW-DF2_prefactor_over_the_top_at_300_°C_per_s": "1.0e+12", "log10_rate_constant_per_s": {"rev-vdW-DF2": [4.4, 5.8, 6.8], "r²SCAN+rVV10": [4.7, 6.0, 6.9], "optB88-vdW": [3.2, 4.8, 5.9], "RPBE": [2.0, 3.8, 5.0], "range": [2.7, 2.2, 1.9], "range_without_RPBE": [1.5, 1.2, 1.0]}}, "backward": {"rev-vdW-DF2_zero_point_change_to_the_top_eV": 0.01, "rev-vdW-DF2_prefactor_over_the_top_at_300_°C_per_s": "1.9e+13", "log10_rate_constant_per_s": {"rev-vdW-DF2": [6.7, 7.9, 8.7], "r²SCAN+rVV10": [5.7, 7.1, 8.0], "optB88-vdW": [7.4, 8.5, 9.3], "RPBE": [7.9, 8.9, 9.6], "range": [2.2, 1.8, 1.6], "range_without_RPBE": [1.7, 1.4, 1.3]}}, "from_the_gas": {"about": "Of an ideal gas that is trapped at every collision, and then either leaves or takes this step, on 15 sites a nm².", "collisions_per_site_and_s_at_10_Pa": [9600.0, 8800.0, 8100.0], "log10_chance_per_collision": {"rev-vdW-DF2": [-4.5, -4.4, -4.2], "r²SCAN+rVV10": [-3.1, -3.2, -3.2], "optB88-vdW": [-5.0, -4.7, -4.5], "RPBE": [-15.3, -13.3, -11.8], "range": [12.2, 10.1, 8.6], "range_without_RPBE": [1.9, 1.5, 1.3]}}}, "in_rev-vdW-DF2": {"apart": {"cyclo[CH2CH2CH2CH2CH2]*": "no bond to the slab", "cyclo[CH2CH2CH2CH2CH]*": "C to 1 Ni (×2); H to 1 Ni", "H*": "H to 2 Ni"}, "along_the_path": {"before": {"eV_against_the_top_on_the_structures_mesh": -0.83, "parting_C7–H9_Å": 1.13, "bonded": "H to 1 Ni"}, "top": {"eV_against_the_top_on_the_structures_mesh": 0.0, "parting_C7–H9_Å": 1.68, "bonded": "C to 1 Ni; H to 1 Ni"}, "after": {"eV_against_the_top_on_the_structures_mesh": -0.3, "parting_C7–H9_Å": 2.6, "bonded": "C to 1 Ni; H to 2 Ni"}}, "at_the_top": {"bonds_to_the_slab_Å": {"C7–Ni(s)": [2.08], "H9–Ni(s)": [1.52]}, "own_bonds_Å": {"C1–C4": 1.54, "C4–C7": 1.54, "C7–C10": 1.53, "C1–C13": 1.55, "C10–C13": 1.54}, "bader_charge_e": -0.11, "bader_charges_e": {"C1": 0.03, "C4": 0.04, "C7": -0.14, "C10": 0.04, "C13": 0.03}, "work_function_eV": {"clean": 4.95, "with_it": 4.33}, "d_band_centre_of_the_bonded_atoms_when_clean_eV": -1.33, "largest_move_of_a_slab_atom_Å": 0.23, "wavenumbers_cm-1": "807i 51 59 82 127 189 230 257 384 440 595 631 754 794 865 870 886 905 975 981 1020 1025 1116 1130 1161 1177 1189 1251 1256 1286 1291 1360 1411 1435 1446 1826 2604 2866 2900 2936 2980 2986 2990 3006 3013", "structure_Å": "C1 0.00 0.00 3.00; H2 0.61 0.06 3.91; H3 0.65 0.32 2.16; C4 -1.25 0.90 3.08; H5 -1.05 1.94 2.79; H6 -1.64 0.91 4.11; C7 -2.29 0.18 2.19; H8 -3.31 0.56 2.34; H9 -1.48 0.97 0.95; C10 -2.07 -1.28 2.61; H11 -2.53 -1.39 3.61; H12 -2.52 -2.03 1.95; C13 -0.55 -1.43 2.74; H14 -0.26 -2.16 3.52; H15 -0.10 -1.84 1.79; Ni(s) -2.46 0.16 0.12"}}, "notes": ["No barrier was sought between the gas and its adsorbed state."], "run_times": ["a search for a fragment's poses with the learned potential PET-MAD (87 atoms): 848 s on 16 vCPUs (AMD EPYC).", "a search for a step's saddles with the learned potential PET-MAD (87 atoms): 443 s on 16 vCPUs (AMD EPYC).", "rev-vdW-DF2 search for a saddle and its ends in our DFT code, with the learned potential PET-MAD choosing the steps, 2 runs (87 atoms): 565 to 628 s each on 16 vCPUs (AMD EPYC).", "rev-vdW-DF2 relaxation of a slab in our DFT code (72 atoms): 23 s on 16 vCPUs (AMD EPYC).", "rev-vdW-DF2 single point on a slab in our DFT code, with a search for lower electronic states, 3 runs (72 to 87 atoms): 17 to 280 s each on 16 vCPUs (AMD EPYC).", "r²SCAN+rVV10 single point on a slab in our DFT code, with a search for lower electronic states, 2 runs (72 to 87 atoms): 100 to 215 s each on 16 vCPUs (AMD EPYC).", "optB88-vdW single point on a slab in our DFT code, with a search for lower electronic states, 2 runs (72 to 87 atoms): 37 to 96 s each on 16 vCPUs (AMD EPYC).", "RPBE single point on a slab in our DFT code, with a search for lower electronic states, 2 runs (72 to 87 atoms): 30 to 50 s each on 16 vCPUs (AMD EPYC).", "searches for saddles and their ends with a learned potential, and not DFT (87 atoms): 21 s on one shared H100.", "rev-vdW-DF2 force constants of an adsorbate by finite differences in our DFT code, 3 runs (87 atoms): 525 to 542 s each on 16 vCPUs (AMD EPYC)."]}